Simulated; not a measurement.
{"formula": "NiCrO4", "space_group": "Cmcm", "property": "lattice thermal conductivity", "of": {"temperature_K": 600}, "method": {"name": "the phonons' Boltzmann equation with three-phonon, four-phonon and isotope scattering but none by spins, and wave-like tunnelling between branches, on forces from r²SCAN+U", "program": "The DFT code, phono3py 4.13 and FourPhonon 1.3, with our own scripts for the force constants", "known_error": "In our test of r²SCAN near 300 K on 44 crystals that are bonded in three dimensions, it lay typically 13% above single crystals' measured values and 50% above polycrystals', and one in ten was off by a factor of 2. None of those was a metal or a magnet, or held hydrogen."}, "notes": ["The conductivity is a mean over directions, for the perfect lattice as it is at 0 K, whether or not that survives to this temperature.", "The force constants were fitted to the forces in 58 randomly displaced supercells, with Born charges found by perturbation theory with PBEsol+U, on the crystal as relaxed in that, with a U of 2.8 eV on Cr and 6.2 eV on Ni.", "The forces are those of the antiferromagnetic state that was calculated, at 0 K. Heat that the spins carry is left out, and so is their scattering of phonons. That scattering would lower the lattice's part, above all where the spins are disordered. In our test at 300 K, MnF₂, MnO and MnTe, and NiO and Fe₂O₃ with a U, came out at 0.7 to 1.4 times their measured conductivities, but Cr₂O₃ at 3.4 times.", "The strongest bonds set the cubic forces' share, which says little of a loosely held atom.", "The carriers' medians are weighted by the heat that each mode carries, and that of the free path needn't be the product of the other two. These medians follow whichever modes still carry the heat, so more scattering can raise them.", "Branches are counted from the lowest at each wavevector.", "The phonons' mesh has 630 wavevectors, and a listed mode's share of the heat is that of all its equivalent wavevectors together. The modes nearest Γ also stand for the longer waves that the mesh misses, so their shares, and those of the lowest frequencies, depend on the mesh.", "Tunnelling between branches is in the conductivity, and is left out of the shares of the heat and of the medians.", "The grains' walls are taken to scatter every phonon. The values by axis within one grain have the bulk crystal's tunnelling.", "An element's sites are numbered in the order in which the structure lists them.", "The heat capacity and the diffusivity too are the vibrations' alone.", "Wavevectors q are in the reciprocal axes of the conventional cell.", "The remaining notes are on the crystal's structure and ground state.", "In our tests on oxides of divalent Mn or Ni, the gap in r²SCAN with a U was mostly too narrow, by up to 1.8 eV.", "r²SCAN+U can choose the wrong magnetic order, or give one to a crystal that really has none."], "values": {"conductivity_W_per_m_K": 5.9, "conductivity_by_axis_W_per_m_K": {"a": 7.1, "b": 5.2, "c": 5.4}, "isotopically_pure_conductivity_W_per_m_K": 6.0, "conductivity_in_100_nm_grains_W_per_m_K": 4.5, "conductivity_by_axis_within_one_100_nm_grain_W_per_m_K": {"a": 5.4, "b": 3.9, "c": 4.2}, "frequency_below_which_heat_is_carried_in_100_nm_grains_cm-1": {"50%": 98, "90%": 220}, "percent_of_heat_by_the_lowest_three_branches_in_100_nm_grains": 73, "lattice_thermal_diffusivity_mm2_per_s": 1.8, "isochoric_heat_capacity_MJ_per_m3_K": 3.22, "heat_carriers": {"median_free_path_nm": 17, "median_speed_km_per_s": 3.3, "median_lifetime_ps": 5.1, "percent_of_heat_capacity_that_carries_half_the_heat": 1.3}, "frequency_below_which_heat_is_carried_cm-1": {"50%": 83, "90%": 194}, "percent_of_heat_by_frequency_cm-1": {"0 to 50": 25, "50 to 100": 37, "100 to 150": 23, "150 to 200": 6, "200 to 250": 4, "250 to 300": 2, "over 300": 4}, "percent_of_heat_by_branch": {"1": 31, "2": 23, "3": 25, "4": 4, "5": 3, "6": 2, "7 to 36": 12}, "modes_that_carry_the_most_heat": [{"branch": 1, "at": "q = (1/9, 0, 1/7)", "equivalent_wavevectors": 4, "frequency_cm-1": 34, "speed_km_per_s": 3.3, "lifetime_ps": 59, "percent_of_heat": 3.3}, {"branch": 3, "at": "q = (1/9, 0, 0)", "equivalent_wavevectors": 2, "frequency_cm-1": 50, "speed_km_per_s": 7.3, "lifetime_ps": 22, "percent_of_heat": 3.1}, {"branch": 3, "at": "q = (0, 1/5, 0)", "equivalent_wavevectors": 2, "frequency_cm-1": 45, "speed_km_per_s": 5.5, "lifetime_ps": 28, "percent_of_heat": 2.9}, {"branch": 3, "at": "q = (1/9, 1/5, 0)", "equivalent_wavevectors": 4, "frequency_cm-1": 66, "speed_km_per_s": 6.4, "lifetime_ps": 11, "percent_of_heat": 2.4}, {"branch": 3, "at": "q = (0, 0, 1/7)", "equivalent_wavevectors": 2, "frequency_cm-1": 41, "speed_km_per_s": 5.1, "lifetime_ps": 24, "percent_of_heat": 2.0}, {"branch": 1, "at": "q = (1/9, 0, 0)", "equivalent_wavevectors": 2, "frequency_cm-1": 23, "speed_km_per_s": 3.5, "lifetime_ps": 56, "percent_of_heat": 1.8}, {"branch": 3, "at": "q = (1/9, 1/5, 1/7)", "equivalent_wavevectors": 8, "frequency_cm-1": 79, "speed_km_per_s": 5.9, "lifetime_ps": 5.1, "percent_of_heat": 1.7}, {"branch": 1, "at": "q = (1/9, 1/5, 1/7)", "equivalent_wavevectors": 8, "frequency_cm-1": 43, "speed_km_per_s": 3.3, "lifetime_ps": 16, "percent_of_heat": 1.7}], "heat_capacity_weighted_anharmonic_linewidth_percent_of_frequency": 2.8, "cubic_forces_at_classical_thermal_displacements_percent_of_harmonic": 20, "four_phonon_percent_of_heat_carrying_phonons_scattering": 10, "tunnelling_percent_of_conductivity": 6}, "structure": {"cell": {"a": 5.466, "b": 8.211, "c": 6.175}, "sites": [["Ni", "4a", 0, 0, 0], ["Cr", "4c", 0, 0.3576, 0.25], ["O", "8f", 0, 0.2438, 0.0381], ["O", "8g", 0.2541, 0.4745, 0.25]], "relaxed_in": "r²SCAN+U (U = 2.4 eV on Ni and 1 eV on Cr)", "starting_structure": "a measured one from the Crystallography Open Database"}, "ground_state": {"method": "r²SCAN+U", "program": "dft", "energy_above_hull_meV_per_atom": 0, "magnetic_order": "antiferromagnetic"}, "notes_on_the_results": {"notes": ["The conductivity would be 12% higher without four-phonon scattering, and unchanged in the relaxation-time approximation.", "Our own correction for the longest sound waves, which phono3py's mesh samples poorly, gives 12% of the conductivity.", "Tunnelling isn't calculated again for the mean values without four-phonon scattering, with one isotope of each element and in grains, but is held at 0.36 W/(m K).", "By the fitted force constants, the lowest optical mode at Γ is 147 cm⁻¹, moving the atoms mostly along c, with 59% of its kinetic energy on O (57% on O1) and 41% on Cr; and the lowest mode of the waves that double the cell, at q = (0, 0, 1/2), is 96 cm⁻¹, moving the atoms mostly along b, with 39% of its kinetic energy on Ni, 35% on O (19% on O1 and 16% on O2) and 26% on Cr.", "A separate calculation of its harmonic spectrum, by frozen waves, found no imaginary mode at its own wavevectors."]}, "run_times": {"this_property": ["Drawing of randomly displaced supercells: 3 s on 4 vCPUs (AMD EPYC).", "r²SCAN+U single point, 62 runs (spin-polarised): from 22 s (72 atoms, 4 k-points) to 2.1 min (120 atoms, 2×2×2 k-mesh) on 16 vCPUs, summing to 61 min.", "PBEsol+U single point (24 atoms, 36 k-points, spin-polarised): 15 s on 4 vCPUs (AMD EPYC).", "PBEsol+U single point (24 atoms, 144 k-points, spin-polarised): 16 s on 16 vCPUs (AMD EPYC).", "PBEsol+U relaxation (24 atoms, 36 k-points, spin-polarised, 6 steps): 12 s on 16 vCPUs (AMD EPYC).", "PBEsol+U single point with band energies, 2 runs (24 atoms, 144 k-points, spin-polarised): 12 s (bands at 11 k-points) and 18 s (bands at 73 k-points) on 16 vCPUs (AMD EPYC).", "PBEsol+U DFPT permittivity and Born charges with their ground state (24 atoms, 72 k-points, 288-point k-mesh for the field's response in a reduced basis, spin-polarised): 5.3 min on 16 vCPUs (AMD EPYC).", "phono3py and FourPhonon, phonon Boltzmann transport with three-phonon scattering and randomly sampled four-phonon processes, after a fit of force constants to given forces (12 atoms, 630 three-phonon q-points): 4.6 min on 16 vCPUs (AMD EPYC).", "Together these used 19 vCPU-hours."]}}